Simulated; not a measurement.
{"material": "amorphous Zr₁O₁.₂₂N₀.₅₂ on 4H-SiC", "family": "amorphous insulators on GaN and silicon carbide", "design": {"channel": "4H-SiC", "host": "Zr", "guest": "Zr", "share": 0.3, "nitrogen": 0.3}, "what": "one periodic stack of amorphous Zr₁O₁.₂₂N₀.₅₂ and 4H-SiC(0001), with two interfaces", "formula": "Zr36C120H24N22O51Si120", "method": "Quenched from the melt with the learned potential PET-MAD, and partly relaxed in r²SCAN with the channel's inner planes held. The barriers use this stack's line-up, HSE06 edges for the channel, and dielectric-dependent PBE0 edges for the vibrating glass. The channel is two mirrored halves, whose backs are capped with hydrogen and face each other across a gap.", "check_against_measurements": {"summary": "Barriers for holes were compared with 18 photoemission values from three groups, mostly of simple oxides on GaN. A change of insulator within one group's values was 0.63 eV off, against 1.03 eV for predicting no change, but among the metal oxides alone it was hardly better than predicting no change. Barriers for electrons failed the same check (1.6 eV off, no better than no change), and oxynitrides, the interface's own dipole and the other properties are unchecked.", "properties": {"barrier for holes": {"bar": "missed, with an error in a change of 0.63 eV, where 0.5 was allowed and predicting no change gives 1.03", "least_change_taken_as_resolved": "0.65 eV"}}, "failed": {"barrier for electrons": "an error in a change of 1.63 eV, against a bar of 0.50 and 1.60 for predicting no change"}}, "known_limit": "Against 12 measured cases on GaN and SiC, ten of this method's conduction edges were within about 0.8 eV, as often high as low. MgO's was about 3 eV too low, and that of an oxide of Al and Ti 1.5 eV too high. So a change in the barrier for electrons between insulators was no better than predicting none.", "caveats": ["By our own rule, a cell is partly crystallised if its cations' strongest Bragg peak is over half a perfect crystal's. Glassy ones have 0.15 to 0.4 of it, and some lie between.", "The hybrid's gaps of these glasses can miss those of real films by about 2 eV either way. Silica's is 9.9 eV against a measured 8.9 (Afanas'ev and Stesmans, 2000), and MgO's barriers on GaN are 2.3 eV for holes and 0.1 for electrons, against a measured 1.2 and 2.8 (Supardan and colleagues, 2019)."], "quench_ps": 13.8, "partly_crystallised": false, "strongest_bragg_peak_of_the_cations": 0.498, "barriers_ev": {"electrons": -0.473, "holes": 1.277}, "r2scan_gap_at_one_k_point_ev": 1.694, "largest_force_left_ev_angstrom": 0.069, "structure_from_learned_potential": {"lattice_angstrom": [[9.228, 5.328, 0.0], [-9.228, 5.328, 0.0], [0.0, 0.0, 43.898]], "sites_fractional": [["Si", 0.0005, 0.5006, 0.6232], ["Si", 0.1662, 0.8295, 0.6258], ["Si", 0.9995, 0.9995, 0.6245], ["Si", 0.1657, 0.3339, 0.6235], ["Si", 0.3346, 0.6666, 0.6233], ["Si", 0.3341, 0.1664, 0.6253], ["Si", 0.4997, 0.4997, 0.6235], ["Si", 0.67, 0.8361, 0.6236], ["Si", 0.4983, 0.9989, 0.6245], ["Si", 0.6671, 0.335, 0.6246], ["Si", 0.8319, 0.6658, 0.6236], ["Si", 0.8319, 0.1681, 0.6253], ["C", 0.168, 0.6663, 0.6099], ["C", 0.3311, 0.9981, 0.6104], ["C", 0.1663, 0.1659, 0.6104], ["C", 0.3333, 0.5, 0.6096], ["C", 0.5015, 0.8334, 0.6101], ["C", 0.4995, 0.3332, 0.61], ["C", 0.6662, 0.6675, 0.6097], ["C", 0.835, 0.0023, 0.6104], ["C", 0.6654, 0.1665, 0.6104], ["C", 0.8342, 0.5008, 0.6096], ["C", 0.0008, 0.8333, 0.6105], ["C", 0.9987, 0.3331, 0.6098], ["Si", 0.1669, 0.6669, 0.5669], ["Si", 0.3327, 0.9998, 0.5674], ["Si", 0.1666, 0.1661, 0.5672], ["Si", 0.3333, 0.4999, 0.5667], ["Si", 0.5003, 0.8335, 0.5669], ["Si", 0.4997, 0.3329, 0.5671], ["Si", 0.6665, 0.6668, 0.5668], ["Si", 0.8337, 0.0006, 0.5671], ["Si", 0.6663, 0.1667, 0.5673], ["Si", 0.8334, 0.5, 0.5668], ["Si", 0.0007, 0.8338, 0.5672], ["Si", 0.9993, 0.333, 0.5669], ["C", 0.1667, 0.5, 0.5527], ["C", 0.3333, 0.8333, 0.5527], ["C", 0.1667, 1.0, 0.5527], ["C", 0.3333, 0.3333, 0.5527], ["C", 0.5, 0.6667, 0.5527], ["C", 0.5, 0.1667, 0.5527], ["C", 0.6667, 0.5, 0.5527], ["C", 0.8333, 0.8333, 0.5527], ["C", 0.6667, 1.0, 0.5527], ["C", 0.8333, 0.3333, 0.5527], ["C", 0.0, 0.6667, 0.5527], ["C", 0.0, 0.1667, 0.5527], ["Si", 0.1667, 0.5, 0.5096], ["Si", 0.3333, 0.8333, 0.5096], ["Si", 0.1667, 1.0, 0.5096], ["Si", 0.3333, 0.3333, 0.5096], ["Si", 0.5, 0.6667, 0.5096], ["Si", 0.5, 0.1667, 0.5096], ["Si", 0.6667, 0.5, 0.5096], ["Si", 0.8333, 0.8333, 0.5096], ["Si", 0.6667, 1.0, 0.5096], ["Si", 0.8333, 0.3333, 0.5096], ["Si", 0.0, 0.6667, 0.5096], ["Si", 0.0, 0.1667, 0.5096], ["C", 0.1667, 0.6667, 0.4952], ["C", 0.3333, 0.0, 0.4952], ["C", 0.1667, 0.1667, 0.4952], ["C", 0.3333, 0.5, 0.4952], ["C", 0.5, 0.8333, 0.4952], ["C", 0.5, 0.3333, 0.4952], ["C", 0.6667, 0.6667, 0.4952], ["C", 0.8333, 0.0, 0.4952], ["C", 0.6667, 0.1667, 0.4952], ["C", 0.8333, 0.5, 0.4952], ["C", 0.0, 0.8333, 0.4952], ["C", 0.0, 0.3333, 0.4952], ["Si", 0.1667, 0.6667, 0.4522], ["Si", 0.3333, 0.0, 0.4522], ["Si", 0.1667, 0.1667, 0.4522], ["Si", 0.3333, 0.5, 0.4522], ["Si", 0.5, 0.8333, 0.4522], ["Si", 0.5, 0.3333, 0.4522], ["Si", 0.6667, 0.6667, 0.4522], ["Si", 0.8333, 0.0, 0.4522], ["Si", 0.6667, 0.1667, 0.4522], ["Si", 0.8333, 0.5, 0.4522], ["Si", 0.0, 0.8333, 0.4522], ["Si", 0.0, 0.3333, 0.4522], ["C", 1.0, 0.5, 0.438], ["C", 0.1667, 0.8333, 0.438], ["C", 0.0, 0.0, 0.438], ["C", 0.1667, 0.3333, 0.438], ["C", 0.3333, 0.6667, 0.438], ["C", 0.3333, 0.1667, 0.438], ["C", 0.5, 0.5, 0.438], ["C", 0.6667, 0.8333, 0.438], ["C", 0.5, 1.0, 0.438], ["C", 0.6667, 0.3333, 0.438], ["C", 0.8333, 0.6667, 0.438], ["C", 0.8333, 0.1667, 0.438], ["Si", 1.0, 0.5, 0.3948], ["Si", 0.1667, 0.8333, 0.3948], ["Si", 0.0, 0.0, 0.3948], ["Si", 0.1667, 0.3333, 0.3948], ["Si", 0.3333, 0.6667, 0.3948], ["Si", 0.3333, 0.1667, 0.3948], ["Si", 0.5, 0.5, 0.3948], ["Si", 0.6667, 0.8333, 0.3948], ["Si", 0.5, 1.0, 0.3948], ["Si", 0.6667, 0.3333, 0.3948], ["Si", 0.8333, 0.6667, 0.3948], ["Si", 0.8333, 0.1667, 0.3948], ["C", 0.1667, 0.6667, 0.3805], ["C", 0.3333, 0.0, 0.3805], ["C", 0.1667, 0.1667, 0.3805], ["C", 0.3333, 0.5, 0.3805], ["C", 0.5, 0.8333, 0.3805], ["C", 0.5, 0.3333, 0.3805], ["C", 0.6667, 0.6667, 0.3805], ["C", 0.8333, 0.0, 0.3805], ["C", 0.6667, 0.1667, 0.3805], ["C", 0.8333, 0.5, 0.3805], ["C", 0.0, 0.8333, 0.3805], ["C", 0.0, 0.3333, 0.3805], ["H", 0.1667, 0.6667, 0.3561], ["H", 0.3333, 0.0, 0.3561], ["H", 0.1667, 0.1667, 0.3561], ["H", 0.3333, 0.5, 0.3561], ["H", 0.5, 0.8333, 0.3561], ["H", 0.5, 0.3333, 0.3561], ["H", 0.6667, 0.6667, 0.3561], ["H", 0.8333, 0.0, 0.3561], ["H", 0.6667, 0.1667, 0.3561], ["H", 0.8333, 0.5, 0.3561], ["H", 0.0, 0.8333, 0.3561], ["H", 0.0, 0.3333, 0.3561], ["Si", 0.0077, 0.5052, 0.9973], ["Si", 0.1682, 0.8364, 0.9978], ["Si", 0.0026, 0.0044, 0.002], ["Si", 0.1649, 0.3341, 0.0003], ["Si", 0.3459, 0.6714, 0.9967], ["Si", 0.3331, 0.1679, 0.0013], ["Si", 0.4981, 0.4968, 0.0017], ["Si", 0.67, 0.8428, 0.9993], ["Si", 0.499, 0.0028, 0.0002], ["Si", 0.6666, 0.3365, 0.0008], ["Si", 0.8305, 0.6722, 0.9974], ["Si", 0.83, 0.1699, 0.9984], ["C", 0.1739, 0.6716, 0.0117], ["C", 0.3316, 0.0009, 0.0141], ["C", 0.1688, 0.1705, 0.0152], ["C", 0.3326, 0.5003, 0.014], ["C", 0.5026, 0.8379, 0.0142], ["C", 0.4997, 0.3323, 0.0154], ["C", 0.6646, 0.6697, 0.0136], ["C", 0.8363, 0.0059, 0.0143], ["C", 0.666, 0.1695, 0.0142], ["C", 0.8371, 0.5051, 0.0125], ["C", 0.0006, 0.8348, 0.0132], ["C", 0.9988, 0.3356, 0.0135], ["Si", 0.1683, 0.6677, 0.056], ["Si", 0.3327, 0.9995, 0.0573], ["Si", 0.1671, 0.1676, 0.0579], ["Si", 0.3329, 0.5006, 0.0572], ["Si", 0.5, 0.8335, 0.057], ["Si", 0.5, 0.3329, 0.058], ["Si", 0.6666, 0.6676, 0.0569], ["Si", 0.8335, 0.001, 0.0573], ["Si", 0.667, 0.1672, 0.0572], ["Si", 0.8347, 0.5013, 0.0564], ["Si", 0.9999, 0.8328, 0.0568], ["Si", 0.9995, 0.334, 0.0568], ["C", 0.1667, 0.5, 0.0716], ["C", 0.3333, 0.8333, 0.0716], ["C", 0.1667, 1.0, 0.0716], ["C", 0.3333, 0.3333, 0.0716], ["C", 0.5, 0.6667, 0.0716], ["C", 0.5, 0.1667, 0.0716], ["C", 0.6667, 0.5, 0.0716], ["C", 0.8333, 0.8333, 0.0716], ["C", 0.6667, 1.0, 0.0716], ["C", 0.8333, 0.3333, 0.0716], ["C", 0.0, 0.6667, 0.0716], ["C", 0.0, 0.1667, 0.0716], ["Si", 0.1667, 0.5, 0.1147], ["Si", 0.3333, 0.8333, 0.1147], ["Si", 0.1667, 1.0, 0.1147], ["Si", 0.3333, 0.3333, 0.1147], ["Si", 0.5, 0.6667, 0.1147], ["Si", 0.5, 0.1667, 0.1147], ["Si", 0.6667, 0.5, 0.1147], ["Si", 0.8333, 0.8333, 0.1147], ["Si", 0.6667, 1.0, 0.1147], ["Si", 0.8333, 0.3333, 0.1147], ["Si", 0.0, 0.6667, 0.1147], ["Si", 0.0, 0.1667, 0.1147], ["C", 0.1667, 0.6667, 0.1291], ["C", 0.3333, 0.0, 0.1291], ["C", 0.1667, 0.1667, 0.1291], ["C", 0.3333, 0.5, 0.1291], ["C", 0.5, 0.8333, 0.1291], ["C", 0.5, 0.3333, 0.1291], ["C", 0.6667, 0.6667, 0.1291], ["C", 0.8333, 0.0, 0.1291], ["C", 0.6667, 0.1667, 0.1291], ["C", 0.8333, 0.5, 0.1291], ["C", 0.0, 0.8333, 0.1291], ["C", 0.0, 0.3333, 0.1291], ["Si", 0.1667, 0.6667, 0.1721], ["Si", 0.3333, 0.0, 0.1721], ["Si", 0.1667, 0.1667, 0.1721], ["Si", 0.3333, 0.5, 0.1721], ["Si", 0.5, 0.8333, 0.1721], ["Si", 0.5, 0.3333, 0.1721], ["Si", 0.6667, 0.6667, 0.1721], ["Si", 0.8333, 0.0, 0.1721], ["Si", 0.6667, 0.1667, 0.1721], ["Si", 0.8333, 0.5, 0.1721], ["Si", 0.0, 0.8333, 0.1721], ["Si", 0.0, 0.3333, 0.1721], ["C", 1.0, 0.5, 0.1863], ["C", 0.1667, 0.8333, 0.1863], ["C", 0.0, 0.0, 0.1863], ["C", 0.1667, 0.3333, 0.1863], ["C", 0.3333, 0.6667, 0.1863], ["C", 0.3333, 0.1667, 0.1863], ["C", 0.5, 0.5, 0.1863], ["C", 0.6667, 0.8333, 0.1863], ["C", 0.5, 1.0, 0.1863], ["C", 0.6667, 0.3333, 0.1863], ["C", 0.8333, 0.6667, 0.1863], ["C", 0.8333, 0.1667, 0.1863], ["Si", 1.0, 0.5, 0.2294], ["Si", 0.1667, 0.8333, 0.2294], ["Si", 0.0, 0.0, 0.2294], ["Si", 0.1667, 0.3333, 0.2294], ["Si", 0.3333, 0.6667, 0.2294], ["Si", 0.3333, 0.1667, 0.2294], ["Si", 0.5, 0.5, 0.2294], ["Si", 0.6667, 0.8333, 0.2294], ["Si", 0.5, 1.0, 0.2294], ["Si", 0.6667, 0.3333, 0.2294], ["Si", 0.8333, 0.6667, 0.2294], ["Si", 0.8333, 0.1667, 0.2294], ["C", 0.1667, 0.6667, 0.2438], ["C", 0.3333, 0.0, 0.2438], ["C", 0.1667, 0.1667, 0.2438], ["C", 0.3333, 0.5, 0.2438], ["C", 0.5, 0.8333, 0.2438], ["C", 0.5, 0.3333, 0.2438], ["C", 0.6667, 0.6667, 0.2438], ["C", 0.8333, 0.0, 0.2438], ["C", 0.6667, 0.1667, 0.2438], ["C", 0.8333, 0.5, 0.2438], ["C", 0.0, 0.8333, 0.2438], ["C", 0.0, 0.3333, 0.2438], ["H", 0.1667, 0.6667, 0.2682], ["H", 0.3333, 0.0, 0.2682], ["H", 0.1667, 0.1667, 0.2682], ["H", 0.3333, 0.5, 0.2682], ["H", 0.5, 0.8333, 0.2682], ["H", 0.5, 0.3333, 0.2682], ["H", 0.6667, 0.6667, 0.2682], ["H", 0.8333, 0.0, 0.2682], ["H", 0.6667, 0.1667, 0.2682], ["H", 0.8333, 0.5, 0.2682], ["H", 0.0, 0.8333, 0.2682], ["H", 0.0, 0.3333, 0.2682], ["O", 0.5753, 0.5668, 0.7178], ["O", 0.5987, 0.0234, 0.7727], ["O", 0.5959, 0.8666, 0.7162], ["Zr", 0.7956, 0.0267, 0.6977], ["O", 0.583, 0.2222, 0.911], ["O", 0.8313, 0.673, 0.6607], ["N", 0.4528, 0.6596, 0.7795], ["O", 0.1701, 0.8584, 0.96], ["O", 0.7773, 0.187, 0.7245], ["O", 0.9693, 0.9814, 0.8402], ["Zr", 0.9254, 0.786, 0.8177], ["Zr", 0.343, 0.9969, 0.6903], ["O", 0.5525, 0.4558, 0.7715], ["O", 0.0123, 0.6674, 0.718], ["Zr", 0.0074, 0.9889, 0.7498], ["O", 0.6667, 0.5244, 0.9113], ["Zr", 0.2594, 0.5286, 0.8105], ["Zr", 0.9811, 0.8035, 0.6899], ["O", 0.4844, 0.9871, 0.6614], ["N", 0.4947, 0.1617, 0.715], ["O", 0.0358, 0.4333, 0.7169], ["N", 0.3055, 0.8288, 0.7851], ["Zr", 0.5819, 0.7086, 0.8215], ["O", 0.1516, 0.3243, 0.9623], ["Zr", 0.5305, 0.3535, 0.6934], ["Zr", 0.9047, 0.4621, 0.8097], ["N", 0.5281, 0.1262, 0.8314], ["O", 0.708, 0.4521, 0.8214], ["N", 0.4417, 0.4937, 0.8312], ["Zr", 0.6031, 0.6667, 0.9387], ["N", 0.0203, 0.5119, 0.9575], ["O", 0.5212, 0.3458, 0.8647], ["Zr", 0.3892, 0.4737, 0.7504], ["N", 0.3035, 0.1643, 0.9015], ["O", 0.3277, 0.1673, 0.9628], ["Zr", 0.3159, 0.7727, 0.8723], ["O", 0.3299, 0.3207, 0.7168], ["N", 0.8636, 0.2946, 0.8385], ["Zr", 0.4952, 0.3375, 0.8145], ["O", 0.7201, 0.422, 0.7269], ["Zr", 0.7387, 0.5171, 0.8682], ["O", 0.1481, 0.9947, 0.7145], ["Zr", 0.5146, 0.6799, 0.6892], ["O", 0.8133, 0.0985, 0.8989], ["Zr", 0.2007, 0.5151, 0.9354], ["O", 0.9571, 0.6371, 0.8404], ["Zr", 0.9744, 0.2922, 0.7532], ["O", 0.2889, 0.8131, 0.7236], ["O", 0.4315, 0.1755, 0.7797], ["Zr", 0.171, 0.6278, 0.6945], ["O", 0.4631, 0.9412, 0.8966], ["N", 0.1721, 0.5858, 0.8909], ["Zr", 0.9705, 0.1516, 0.9356], ["O", 0.6354, 0.8014, 0.9013], ["N", 0.6762, 0.351, 0.6631], ["Zr", 0.3191, 0.3533, 0.8727], ["O", 0.2171, 0.3463, 0.779], ["O", 0.3379, 0.6624, 0.6617], ["O", 0.9043, 0.6289, 0.779], ["N", 0.0885, 0.5195, 0.7817], ["N", 0.1608, 0.8112, 0.6653], ["Zr", 0.1612, 0.0056, 0.934], ["Zr", 0.6052, 0.2122, 0.7525], ["Zr", 0.0947, 0.1709, 0.8175], ["O", 0.8018, 0.29, 0.779], ["O", 0.0253, 0.0266, 0.9641], ["O", 0.8677, 0.4677, 0.8935], ["O", 0.2607, 0.9126, 0.8538], ["O", 0.9829, 0.9789, 0.9072], ["O", 0.9488, 0.1148, 0.7817], ["O", 0.0047, 0.5002, 0.6612], ["Zr", 0.4555, 0.8259, 0.7547], ["O", 0.1659, 0.3328, 0.6606], ["Zr", 0.451, 0.1176, 0.8768], ["O", 0.4972, 0.0068, 0.9631], ["Zr", 0.0002, 0.3837, 0.8765], ["N", 0.3747, 0.6609, 0.958], ["O", 0.0986, 0.3102, 0.9048], ["Zr", 0.8347, 0.5061, 0.9404], ["N", 0.8162, 0.1616, 0.9589], ["Zr", 0.6288, 0.993, 0.9335], ["O", 0.9952, 0.9965, 0.6631], ["N", 0.8131, 0.6702, 0.9583], ["Zr", 0.8138, 0.9292, 0.8773], ["Zr", 0.1169, 0.7236, 0.7625], ["O", 0.6874, 0.9308, 0.8376], ["O", 0.4018, 0.4717, 0.9092], ["Zr", 0.698, 0.1109, 0.8175], ["Zr", 0.3117, 0.9941, 0.8084], ["O", 0.5012, 0.5078, 0.6612], ["O", 0.675, 0.8416, 0.6617], ["N", 0.8526, 0.8172, 0.7273], ["N", 0.3368, 0.1691, 0.6648], ["O", 0.3881, 0.7115, 0.8371], ["O", 0.7516, 0.7476, 0.7911], ["N", 0.0971, 0.9218, 0.787], ["N", 0.1476, 0.3519, 0.8431], ["N", 0.9983, 0.1445, 0.7213], ["Zr", 0.1669, 0.1892, 0.6894], ["Zr", 0.7444, 0.6147, 0.7504], ["O", 0.4947, 0.4749, 0.9644], ["O", 0.282, 0.1814, 0.8307], ["O", 0.6577, 0.3442, 0.963], ["O", 0.341, 0.6023, 0.7197], ["Zr", 0.8329, 0.3443, 0.6897], ["Zr", 0.4795, 0.3188, 0.9311], ["N", 0.8269, 0.1721, 0.6646], ["O", 0.7539, 0.7142, 0.8536], ["N", 0.6765, 0.8609, 0.9602]]}, "structure_after_r2scan": {"lattice_angstrom": [[9.228, 5.328, 0.0], [-9.228, 5.328, 0.0], [0.0, 0.0, 43.898]], "sites_fractional": [["Si", 0.9996, 0.4992, 0.6233], ["Si", 0.1656, 0.828, 0.6259], ["Si", 0.9976, 0.998, 0.6246], ["Si", 0.1651, 0.3332, 0.6237], ["Si", 0.334, 0.6653, 0.6234], ["Si", 0.3337, 0.1657, 0.6256], ["Si", 0.4989, 0.4986, 0.6235], ["Si", 0.6685, 0.8345, 0.6236], ["Si", 0.4984, 0.9982, 0.6247], ["Si", 0.6666, 0.3339, 0.6247], ["Si", 0.8306, 0.6645, 0.6237], ["Si", 0.8309, 0.1669, 0.6253], ["C", 0.1673, 0.6648, 0.6101], ["C", 0.331, 0.9975, 0.6107], ["C", 0.1654, 0.165, 0.6107], ["C", 0.3327, 0.499, 0.6097], ["C", 0.5005, 0.8325, 0.6102], ["C", 0.499, 0.3325, 0.6102], ["C", 0.6653, 0.6662, 0.6098], ["C", 0.8336, 0.0009, 0.6104], ["C", 0.6647, 0.1656, 0.6104], ["C", 0.8337, 0.5, 0.6098], ["C", 0.9999, 0.8324, 0.6108], ["C", 0.9983, 0.3322, 0.61], ["Si", 0.1668, 0.6666, 0.5669], ["Si", 0.3326, 0.9996, 0.5675], ["Si", 0.1664, 0.1659, 0.5673], ["Si", 0.3331, 0.4997, 0.5668], ["Si", 0.5001, 0.8332, 0.567], ["Si", 0.4996, 0.3327, 0.5671], ["Si", 0.6663, 0.6665, 0.5668], ["Si", 0.8335, 0.0004, 0.5671], ["Si", 0.6662, 0.1665, 0.5673], ["Si", 0.8333, 0.4998, 0.5669], ["Si", 0.0005, 0.8335, 0.5673], ["Si", 0.9993, 0.3328, 0.567], ["C", 0.1667, 0.5, 0.5527], ["C", 0.3333, 0.8333, 0.5527], ["C", 0.1667, 1.0, 0.5527], ["C", 0.3333, 0.3333, 0.5527], ["C", 0.5, 0.6667, 0.5527], ["C", 0.5, 0.1667, 0.5527], ["C", 0.6667, 0.5, 0.5527], ["C", 0.8333, 0.8333, 0.5527], ["C", 0.6667, 1.0, 0.5527], ["C", 0.8333, 0.3333, 0.5527], ["C", 0.0, 0.6667, 0.5527], ["C", 0.0, 0.1667, 0.5527], ["Si", 0.1667, 0.5, 0.5096], ["Si", 0.3333, 0.8333, 0.5096], ["Si", 0.1667, 1.0, 0.5096], ["Si", 0.3333, 0.3333, 0.5096], ["Si", 0.5, 0.6667, 0.5096], ["Si", 0.5, 0.1667, 0.5096], ["Si", 0.6667, 0.5, 0.5096], ["Si", 0.8333, 0.8333, 0.5096], ["Si", 0.6667, 1.0, 0.5096], ["Si", 0.8333, 0.3333, 0.5096], ["Si", 0.0, 0.6667, 0.5096], ["Si", 0.0, 0.1667, 0.5096], ["C", 0.1667, 0.6667, 0.4952], ["C", 0.3333, 0.0, 0.4952], ["C", 0.1667, 0.1667, 0.4952], ["C", 0.3333, 0.5, 0.4952], ["C", 0.5, 0.8333, 0.4952], ["C", 0.5, 0.3333, 0.4952], ["C", 0.6667, 0.6667, 0.4952], ["C", 0.8333, 0.0, 0.4952], ["C", 0.6667, 0.1667, 0.4952], ["C", 0.8333, 0.5, 0.4952], ["C", 0.0, 0.8333, 0.4952], ["C", 0.0, 0.3333, 0.4952], ["Si", 0.1667, 0.6667, 0.4522], ["Si", 0.3333, 0.0, 0.4522], ["Si", 0.1667, 0.1667, 0.4522], ["Si", 0.3333, 0.5, 0.4522], ["Si", 0.5, 0.8333, 0.4522], ["Si", 0.5, 0.3333, 0.4522], ["Si", 0.6667, 0.6667, 0.4522], ["Si", 0.8333, 0.0, 0.4522], ["Si", 0.6667, 0.1667, 0.4522], ["Si", 0.8333, 0.5, 0.4522], ["Si", 0.0, 0.8333, 0.4522], ["Si", 0.0, 0.3333, 0.4522], ["C", 1.0, 0.5, 0.438], ["C", 0.1667, 0.8333, 0.438], ["C", 0.0, 0.0, 0.438], ["C", 0.1667, 0.3333, 0.438], ["C", 0.3333, 0.6667, 0.438], ["C", 0.3333, 0.1667, 0.438], ["C", 0.5, 0.5, 0.438], ["C", 0.6667, 0.8333, 0.438], ["C", 0.5, 1.0, 0.438], ["C", 0.6667, 0.3333, 0.438], ["C", 0.8333, 0.6667, 0.438], ["C", 0.8333, 0.1667, 0.438], ["Si", 1.0, 0.5, 0.3948], ["Si", 0.1667, 0.8333, 0.3948], ["Si", 0.0, 0.0, 0.3948], ["Si", 0.1667, 0.3333, 0.3948], ["Si", 0.3333, 0.6667, 0.3948], ["Si", 0.3333, 0.1667, 0.3948], ["Si", 0.5, 0.5, 0.3948], ["Si", 0.6667, 0.8333, 0.3948], ["Si", 0.5, 1.0, 0.3948], ["Si", 0.6667, 0.3333, 0.3948], ["Si", 0.8333, 0.6667, 0.3948], ["Si", 0.8333, 0.1667, 0.3948], ["C", 0.1667, 0.6667, 0.3805], ["C", 0.3333, 0.0, 0.3805], ["C", 0.1667, 0.1667, 0.3805], ["C", 0.3333, 0.5, 0.3805], ["C", 0.5, 0.8333, 0.3805], ["C", 0.5, 0.3333, 0.3805], ["C", 0.6667, 0.6667, 0.3805], ["C", 0.8333, 0.0, 0.3805], ["C", 0.6667, 0.1667, 0.3805], ["C", 0.8333, 0.5, 0.3805], ["C", 0.0, 0.8333, 0.3805], ["C", 0.0, 0.3333, 0.3805], ["H", 0.1667, 0.6667, 0.3561], ["H", 0.3333, 0.0, 0.3561], ["H", 0.1667, 0.1667, 0.3561], ["H", 0.3333, 0.5, 0.3561], ["H", 0.5, 0.8333, 0.3561], ["H", 0.5, 0.3333, 0.3561], ["H", 0.6667, 0.6667, 0.3561], ["H", 0.8333, 0.0, 0.3561], ["H", 0.6667, 0.1667, 0.3561], ["H", 0.8333, 0.5, 0.3561], ["H", 0.0, 0.8333, 0.3561], ["H", 0.0, 0.3333, 0.3561], ["Si", 0.006, 0.5022, 0.9981], ["Si", 0.1678, 0.8342, 0.9987], ["Si", 0.0026, 0.0022, 0.0022], ["Si", 0.164, 0.3316, 0.0007], ["Si", 0.3418, 0.6686, 0.9973], ["Si", 0.3325, 0.1656, 0.0016], ["Si", 0.4977, 0.4953, 0.0017], ["Si", 0.6684, 0.8385, 0.9997], ["Si", 0.4992, 0.0001, 0.0005], ["Si", 0.6653, 0.3335, 0.0013], ["Si", 0.8307, 0.6692, 0.9978], ["Si", 0.8303, 0.1667, 0.9986], ["C", 0.1716, 0.6694, 0.0125], ["C", 0.3321, 0.9993, 0.0143], ["C", 0.1683, 0.1683, 0.0153], ["C", 0.332, 0.4981, 0.0141], ["C", 0.5014, 0.8353, 0.0144], ["C", 0.4988, 0.3307, 0.0154], ["C", 0.6646, 0.6672, 0.0138], ["C", 0.8358, 0.0028, 0.0144], ["C", 0.666, 0.1674, 0.0143], ["C", 0.8358, 0.5023, 0.0129], ["C", 0.0001, 0.8329, 0.0135], ["C", 0.9984, 0.3332, 0.0138], ["Si", 0.168, 0.6674, 0.0563], ["Si", 0.3329, 0.9993, 0.0573], ["Si", 0.1671, 0.1673, 0.0579], ["Si", 0.3328, 0.5, 0.0571], ["Si", 0.4997, 0.833, 0.0571], ["Si", 0.4995, 0.3325, 0.058], ["Si", 0.6664, 0.6671, 0.057], ["Si", 0.8334, 0.0006, 0.0573], ["Si", 0.667, 0.1668, 0.0573], ["Si", 0.8344, 0.5007, 0.0566], ["Si", 0.9996, 0.8324, 0.057], ["Si", 0.9992, 0.3332, 0.0569], ["C", 0.1667, 0.5, 0.0716], ["C", 0.3333, 0.8333, 0.0716], ["C", 0.1667, 1.0, 0.0716], ["C", 0.3333, 0.3333, 0.0716], ["C", 0.5, 0.6667, 0.0716], ["C", 0.5, 0.1667, 0.0716], ["C", 0.6667, 0.5, 0.0716], ["C", 0.8333, 0.8333, 0.0716], ["C", 0.6667, 1.0, 0.0716], ["C", 0.8333, 0.3333, 0.0716], ["C", 0.0, 0.6667, 0.0716], ["C", 0.0, 0.1667, 0.0716], ["Si", 0.1667, 0.5, 0.1147], ["Si", 0.3333, 0.8333, 0.1147], ["Si", 0.1667, 1.0, 0.1147], ["Si", 0.3333, 0.3333, 0.1147], ["Si", 0.5, 0.6667, 0.1147], ["Si", 0.5, 0.1667, 0.1147], ["Si", 0.6667, 0.5, 0.1147], ["Si", 0.8333, 0.8333, 0.1147], ["Si", 0.6667, 1.0, 0.1147], ["Si", 0.8333, 0.3333, 0.1147], ["Si", 0.0, 0.6667, 0.1147], ["Si", 0.0, 0.1667, 0.1147], ["C", 0.1667, 0.6667, 0.1291], ["C", 0.3333, 0.0, 0.1291], ["C", 0.1667, 0.1667, 0.1291], ["C", 0.3333, 0.5, 0.1291], ["C", 0.5, 0.8333, 0.1291], ["C", 0.5, 0.3333, 0.1291], ["C", 0.6667, 0.6667, 0.1291], ["C", 0.8333, 0.0, 0.1291], ["C", 0.6667, 0.1667, 0.1291], ["C", 0.8333, 0.5, 0.1291], ["C", 0.0, 0.8333, 0.1291], ["C", 0.0, 0.3333, 0.1291], ["Si", 0.1667, 0.6667, 0.1721], ["Si", 0.3333, 0.0, 0.1721], ["Si", 0.1667, 0.1667, 0.1721], ["Si", 0.3333, 0.5, 0.1721], ["Si", 0.5, 0.8333, 0.1721], ["Si", 0.5, 0.3333, 0.1721], ["Si", 0.6667, 0.6667, 0.1721], ["Si", 0.8333, 0.0, 0.1721], ["Si", 0.6667, 0.1667, 0.1721], ["Si", 0.8333, 0.5, 0.1721], ["Si", 0.0, 0.8333, 0.1721], ["Si", 0.0, 0.3333, 0.1721], ["C", 1.0, 0.5, 0.1863], ["C", 0.1667, 0.8333, 0.1863], ["C", 0.0, 0.0, 0.1863], ["C", 0.1667, 0.3333, 0.1863], ["C", 0.3333, 0.6667, 0.1863], ["C", 0.3333, 0.1667, 0.1863], ["C", 0.5, 0.5, 0.1863], ["C", 0.6667, 0.8333, 0.1863], ["C", 0.5, 1.0, 0.1863], ["C", 0.6667, 0.3333, 0.1863], ["C", 0.8333, 0.6667, 0.1863], ["C", 0.8333, 0.1667, 0.1863], ["Si", 1.0, 0.5, 0.2294], ["Si", 0.1667, 0.8333, 0.2294], ["Si", 0.0, 0.0, 0.2294], ["Si", 0.1667, 0.3333, 0.2294], ["Si", 0.3333, 0.6667, 0.2294], ["Si", 0.3333, 0.1667, 0.2294], ["Si", 0.5, 0.5, 0.2294], ["Si", 0.6667, 0.8333, 0.2294], ["Si", 0.5, 1.0, 0.2294], ["Si", 0.6667, 0.3333, 0.2294], ["Si", 0.8333, 0.6667, 0.2294], ["Si", 0.8333, 0.1667, 0.2294], ["C", 0.1667, 0.6667, 0.2438], ["C", 0.3333, 0.0, 0.2438], ["C", 0.1667, 0.1667, 0.2438], ["C", 0.3333, 0.5, 0.2438], ["C", 0.5, 0.8333, 0.2438], ["C", 0.5, 0.3333, 0.2438], ["C", 0.6667, 0.6667, 0.2438], ["C", 0.8333, 0.0, 0.2438], ["C", 0.6667, 0.1667, 0.2438], ["C", 0.8333, 0.5, 0.2438], ["C", 0.0, 0.8333, 0.2438], ["C", 0.0, 0.3333, 0.2438], ["H", 0.1667, 0.6667, 0.2682], ["H", 0.3333, 0.0, 0.2682], ["H", 0.1667, 0.1667, 0.2682], ["H", 0.3333, 0.5, 0.2682], ["H", 0.5, 0.8333, 0.2682], ["H", 0.5, 0.3333, 0.2682], ["H", 0.6667, 0.6667, 0.2682], ["H", 0.8333, 0.0, 0.2682], ["H", 0.6667, 0.1667, 0.2682], ["H", 0.8333, 0.5, 0.2682], ["H", 0.0, 0.8333, 0.2682], ["H", 0.0, 0.3333, 0.2682], ["O", 0.574, 0.5617, 0.7182], ["O", 0.5946, 0.0141, 0.7727], ["O", 0.5974, 0.861, 0.7166], ["Zr", 0.7933, 0.0202, 0.6969], ["O", 0.5834, 0.2191, 0.9115], ["O", 0.8283, 0.6694, 0.661], ["N", 0.4501, 0.6507, 0.7799], ["O", 0.1693, 0.8529, 0.9608], ["O", 0.7753, 0.1812, 0.7244], ["O", 0.9707, 0.9734, 0.8399], ["Zr", 0.9235, 0.7764, 0.8177], ["Zr", 0.3424, 0.9939, 0.6898], ["O", 0.5513, 0.4491, 0.7718], ["O", 0.0126, 0.6626, 0.7174], ["Zr", 0.0089, 0.9834, 0.7493], ["O", 0.6738, 0.5203, 0.911], ["Zr", 0.2582, 0.519, 0.811], ["Zr", 0.9805, 0.7994, 0.6894], ["O", 0.4869, 0.9872, 0.6617], ["N", 0.4873, 0.1578, 0.7156], ["O", 0.0349, 0.4292, 0.7172], ["N", 0.3019, 0.8155, 0.7857], ["Zr", 0.58, 0.6984, 0.8219], ["O", 0.1479, 0.3196, 0.9627], ["Zr", 0.5287, 0.3496, 0.6934], ["Zr", 0.9017, 0.4528, 0.8093], ["N", 0.5277, 0.1168, 0.8319], ["O", 0.7055, 0.4429, 0.8213], ["N", 0.4401, 0.4847, 0.8323], ["Zr", 0.6188, 0.6627, 0.938], ["N", 0.0164, 0.5051, 0.9584], ["O", 0.5211, 0.337, 0.8648], ["Zr", 0.3885, 0.467, 0.7507], ["N", 0.3033, 0.1553, 0.902], ["O", 0.3266, 0.1631, 0.9632], ["Zr", 0.3206, 0.7646, 0.8732], ["O", 0.3267, 0.3163, 0.7166], ["N", 0.8597, 0.2864, 0.8389], ["Zr", 0.4931, 0.3286, 0.8147], ["O", 0.7169, 0.4138, 0.727], ["Zr", 0.7403, 0.507, 0.868], ["O", 0.1479, 0.9914, 0.7143], ["Zr", 0.513, 0.6748, 0.6892], ["O", 0.8195, 0.096, 0.8987], ["Zr", 0.1956, 0.5108, 0.9359], ["O", 0.9552, 0.6268, 0.8403], ["Zr", 0.9687, 0.2826, 0.7525], ["O", 0.2882, 0.8083, 0.7239], ["O", 0.4319, 0.1664, 0.7805], ["Zr", 0.1701, 0.6226, 0.6946], ["O", 0.4653, 0.9357, 0.8978], ["N", 0.1698, 0.5754, 0.8903], ["Zr", 0.9734, 0.1464, 0.9356], ["O", 0.6386, 0.7965, 0.9015], ["N", 0.6751, 0.3472, 0.6635], ["Zr", 0.3168, 0.3425, 0.8733], ["O", 0.2265, 0.3389, 0.7806], ["O", 0.3379, 0.661, 0.6619], ["O", 0.9032, 0.619, 0.7789], ["N", 0.0872, 0.5074, 0.7827], ["N", 0.1612, 0.8094, 0.6655], ["Zr", 0.1605, 0.997, 0.9343], ["Zr", 0.6024, 0.2038, 0.7523], ["Zr", 0.0981, 0.1631, 0.817], ["O", 0.7986, 0.2804, 0.7792], ["O", 0.0246, 0.0211, 0.9643], ["O", 0.8688, 0.4568, 0.8938], ["O", 0.2645, 0.9027, 0.8543], ["O", 0.9814, 0.9689, 0.9078], ["O", 0.9521, 0.1115, 0.7815], ["O", 0.0025, 0.4977, 0.6615], ["Zr", 0.4535, 0.8172, 0.7548], ["O", 0.1655, 0.3329, 0.661], ["Zr", 0.4513, 0.1098, 0.8775], ["O", 0.5003, 0.0018, 0.9634], ["Zr", 0.9958, 0.3673, 0.8767], ["N", 0.3605, 0.6565, 0.9587], ["O", 0.1057, 0.3021, 0.9046], ["Zr", 0.8333, 0.4963, 0.9401], ["N", 0.8179, 0.1549, 0.9591], ["Zr", 0.6292, 0.985, 0.934], ["O", 0.9919, 0.9938, 0.6634], ["N", 0.8141, 0.6633, 0.9586], ["Zr", 0.8161, 0.923, 0.8769], ["Zr", 0.1156, 0.7181, 0.7625], ["O", 0.6861, 0.9224, 0.838], ["O", 0.408, 0.4591, 0.9096], ["Zr", 0.6973, 0.1022, 0.8174], ["Zr", 0.3136, 0.9841, 0.8091], ["O", 0.4998, 0.5046, 0.6614], ["O", 0.6726, 0.838, 0.6618], ["N", 0.8535, 0.8112, 0.7275], ["N", 0.3363, 0.1674, 0.6652], ["O", 0.3883, 0.7012, 0.8376], ["O", 0.7505, 0.7374, 0.7914], ["N", 0.0972, 0.9096, 0.7866], ["N", 0.1445, 0.3392, 0.8432], ["N", 0.9948, 0.137, 0.7211], ["Zr", 0.1649, 0.187, 0.689], ["Zr", 0.7434, 0.6081, 0.7505], ["O", 0.4979, 0.4768, 0.9644], ["O", 0.2823, 0.1695, 0.8313], ["O", 0.6565, 0.3404, 0.9636], ["O", 0.3415, 0.5991, 0.72], ["Zr", 0.8322, 0.3408, 0.6894], ["Zr", 0.4777, 0.3128, 0.9313], ["N", 0.8277, 0.171, 0.6646], ["O", 0.7548, 0.7059, 0.8539], ["N", 0.6725, 0.8506, 0.9606]]}, "definitions": "The barrier for holes is the channel's valence edge less the insulator's, and that for electrons is the insulator's conduction edge less the channel's. By our own rule, the glass's valence edge passes over one filled level for every 20 anions, which in oxides usually puts it 0.2 to 0.7 eV under the highest, and with nitrogen can put it further. Its conduction edge passes over up to as many empty levels that are spread over fewer than ten atoms.", "run_times": ["r²SCAN and HSE06 on the channel's crystal (8 atoms): 8 s on 16 vCPUs (Intel Xeon).", "melt, quench and vibrations of the glass with PET-MAD, 6 runs (104 atoms): 971 to 1,063 s each on 4 vCPUs (Intel Xeon).", "r²SCAN relaxation of the glass in the DFT code, 6 runs (104 atoms): 170 to 737 s each on 16 vCPUs (AMD EPYC, Intel Xeon).", "levels of the glass in the DFT code, once with HSE06 and twice with dielectric-dependent PBE0, 6 runs (104 atoms): 196 to 288 s each on 16 vCPUs (AMD EPYC).", "melt and quench of the insulator on the channel with PET-MAD, 10 runs (277 atoms): 1,264 to 1,665 s each on 16 vCPUs (AMD EPYC).", "r²SCAN relaxation of the stack in the DFT code, 10 runs (373 atoms): 171 to 679 s each on 16 vCPUs (AMD EPYC, Intel Xeon)."]}